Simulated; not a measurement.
{"formula": "NaAsSe2", "space_group": "Pbca", "property": "an insulator's band gap by Slater's half-occupation idea, a semilocal stand-in for GW", "method": {"name": "the DFT-1/2 method, starting from the crystal as relaxed in r²SCAN+rVV10", "program": "VASP 6.6.1; Quantum ESPRESSO 7.5 for the free atoms' tabulated potentials", "run_in": "PBEsol-1/2", "in_general": "Ferreira, Marques and Teles's method (2008) adds to PBEsol the change in an atom's potential on losing half an electron, cut off to give the widest gap. It is self-consistent, without spin–orbit coupling. Against Tran and Blaha's measured gaps (2017), ours average 0.3 eV too wide for 32 semiconductors (at worst 1.0), and too narrow for five wide-gap oxides (0.5), seven wide-gap halides (1.0), and copper(I) oxide and halides (0.9). Quantum ESPRESSO's atomic code gives that change in the potential, and VASP the levels. Our own scripts trim the change, add it to the PAW data, choose the shells and radii, and find the band edges.", "caveats": ["Its base functional and its rule for d shells were kept here partly because the alternatives overshot measured gaps further, and this crystal may have been among those compared."]}, "caution": "Some of these results are doubtful; see the notes after them.", "values": {"band_gap_in_PBEsol-1/2_in_eV": 1.71, "excess_of_the_least_direct_gap_over_the_band_gap_in_PBEsol-1/2_in_eV": 0}, "structure": {"cell": {"a": 5.81, "b": 24.042, "c": 11.817}, "sites": [["Na", "8c", 0.2171, 0.2509, 0.1239], ["Na", "8c", 0.2384, 0.4985, 0.6248], ["As", "8c", 0.2083, 0.6089, 0.8548], ["As", "8c", 0.242, 0.142, 0.3547], ["Se", "8c", 0.1643, 0.1253, 0.1518], ["Se", "8c", 0.2168, 0.238, 0.3737], ["Se", "8c", 0.2147, 0.1249, 0.6517], ["Se", "8c", 0.2384, 0.513, 0.8745]], "relaxed_in": "r²SCAN+rVV10", "starting_structure": "a measured one from the Crystallography Open Database"}, "notes_on_the_results": {"notes": ["Band gap in PBEsol-1/2, by VASP, on the structure that r²SCAN+rVV10 gave: 1.71 eV, direct, at Γ.", "In plain PBEsol, the valence top's projection on the atoms' orbitals is 84% Se p. Half an electron was taken from Se 4p.", "The radius was scanned on a coarser k-mesh, where plain PBEsol gives a gap of 1.05 eV. With Se 4p's potential cut off at 1.66, 1.94 and 2.27 Å, the gap is 1.66, 1.70 and 1.53 eV, so 1.85 Å was taken, at the peak of a curve through those.", "With the correction, As 4p holds 12% of the top on that mesh, short of the quarter from which a shell is corrected. Correcting it too, with a quarter of an electron from each bonded shell, would give 1.39 eV there, in place of 1.71. That threshold is only a convention, and a like crystal may fall on its other side.", "With the correction, the projection is 69% Se p, 15% As s and 14% As p at the valence top, and 60% As p and 26% Se p at the conduction bottom.", "Band gap in r²SCAN+rVV10 itself, by our DFT code in the ground state: 1.26 eV, direct, at Γ."]}, "run_times": {"this_calculation": ["VASP, PBEsol-1/2 ground state and band-edge search, with the coarser runs that choose the correction (64 atoms, 8 k-points): 72 min on 60 vCPUs (AMD EPYC)."]}}